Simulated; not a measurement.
{"formula": "Sr2Pd6AuSb", "space_group": "C2/m", "property": "Mössbauer parameters", "of": {"nucleus": "121Sb"}, "method": {"name": "r²SCAN", "program": "dft", "known_error": "In our tests its isomer shifts missed 16 measured ones by 0.5 mm/s on average, and its quadrupole couplings missed 83 measured ones of various elements, three of them Sb's, by 10% in the median."}, "notes": ["The parameters are for atoms at rest. Velocities are for the γ ray of 37.13 keV. The coupling is eQVzz, for the ground level's tabulated quadrupole moment Q of −543 mb (Stone, IAEA, INDC(NDS)-0833, 2021).", "The isomer shift is against InSb, from the density at the nucleus by a straight line that is fitted to the measured shifts of 16 sites. In our tests that line put InSb itself at +0.47 mm/s, and not at zero. How well it ranks similar crystals hasn't been tested.", "Spin–orbit coupling is left out, which can move the gradients at and beside Au and Sb. In our tests it moved some heavy elements' by next to nothing, and Bi's in Bi₂Se₃ by over half."], "values": {"sites": {"Sb": {"isomer_shift_mm_per_s": 1.73, "quadrupole_coupling_mm_per_s": 6.13, "Vzz_1e21_V_per_m2": -14.0, "asymmetry": 0.29, "Vzz_axis": "at 34° to its shortest bond (to Pd)"}}}, "structure": {"cell": {"a": 12.414, "b": 5.47, "c": 8.866, "beta": 133.33}, "sites": [["Sr", "4i", 0.4702, 0, 0.2027], ["Pd", "4i", 0.1656, 0, 0.4138], ["Pd", "8j", 0.2394, 0.2563, 0.7423], ["Au", "2a", 0, 0, 0], ["Sb", "2c", 0, 0, 0.5]], "relaxed_in": "r²SCAN", "starting_structure": "a calculated one from the Alexandria database"}, "ground_state": {"method": "r²SCAN", "program": "dft", "energy_above_hull_meV_per_atom": 87, "magnetic_order": "none"}, "notes_on_the_results": {"notes": ["By Löwdin's projections, Sb's valence shell holds 1.49 s and 3.34 p electrons, of which the p orbital along the axis of Vzz holds 1.16 electrons, and the two across it 1.09 each on average. These counts move charge from anions to cations, so they compare only between sites with like neighbours, and to about 0.03 electron. In our tests an imbalance of under 0.2 electron followed the gradient poorly. In a few test crystals an s electron was worth about −19 mm/s of shift, and a p electron +1."]}, "run_times": {"this_property": ["r²SCAN single point with electric field gradients, 2 runs (10 atoms): 25 s (864 k-points) and 55 s (2,025 k-points) on 16 vCPUs (AMD EPYC).", "r²SCAN single point (10 atoms, 384 k-points): 17 s on 16 vCPUs (AMD EPYC).", "Together these used 26 vCPU-minutes."]}}